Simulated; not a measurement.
{"formula": "C17H16ClN2O2P", "space_group": "P-1", "property": "orbital make-up of the electronic states", "method": {"name": "r²SCAN+rVV10, with Löwdin's projections of the states", "program": "our DFT code", "known_error": "In our tests on 61 crystals, our DFT code and VASP agreed within 0.05 eV on a centre and 1 point on a share nine times in ten, but another choice of orbitals often changes a share by 10 to 60% of itself, and typically moves a centre by 0.1 eV, or by 0.3 for an early metal's d and 0.7 for a metal's p."}, "notes": ["Our DFT code projects the states on free atoms' orbitals, made orthogonal by Löwdin's method, and our own script averages over energy, so counts and shares are approximate.", "A shell's centre is the mean energy of the middle 80% of its filled states, over all its element's atoms, and its marks are the means around their 10% and 90% points. Its count includes its share of the bonds, so a formally empty shell has one too.", "Energies are from the valence-band top, and states are counted down to −12 eV. A shell may have gaps between its marks, so its centre is a mean and needn't be a level. Weight in a distant band can pull a mark far out, and the centre too.", "The shares of the highest filled and the lowest empty state are means over any states that are degenerate with them. Those within 0.3 eV can differ, since a flatter band nearby can outweigh that state.", "The rest of the states lies in shells that aren't named, such as most elements' outer s, or in no orbital, as between the atoms.", "The remaining notes are on the crystal's structure and ground state.", "In a crystal of molecules, the gap in r²SCAN+rVV10 was typically 35 to 45% narrower than by G₀W₀ in our tests."], "caution": "Some of these results are doubtful; see the notes after them.", "values": {"filled_shells": {"C 2p": {"electrons_per_atom": 2.8, "centre_eV": -4.81, "lower_mark_eV": -9.4, "upper_mark_eV": -1.1}, "H 1s": {"electrons_per_atom": 0.6, "centre_eV": -6.18, "lower_mark_eV": -9.8, "upper_mark_eV": -3.1}, "P 3p": {"electrons_per_atom": 1.6, "centre_eV": -5.4, "lower_mark_eV": -9.6, "upper_mark_eV": -3.2}, "O 2p": {"electrons_per_atom": 5.0, "centre_eV": -2.6, "lower_mark_eV": -5.9, "upper_mark_eV": -1.1}, "N 2p": {"electrons_per_atom": 3.7, "centre_eV": -5.93, "lower_mark_eV": -10.1, "upper_mark_eV": -1.1}, "Cl 3p": {"electrons_per_atom": 5.0, "centre_eV": -3.53, "lower_mark_eV": -6.8, "upper_mark_eV": -1.8}}, "shares_within_0.3_eV_of_the_valence_band_top_percent": {"C 2p": 45, "N 2p": 39, "Cl 3p": 13, "O 2p": 2, "the rest": 1}, "shares_within_0.3_eV_of_the_conduction_band_bottom_percent": {"C 2p": 77, "N 2p": 16, "the rest": 5}, "shares_of_the_highest_filled_state_percent": {"C 2p": 44, "N 2p": 35, "Cl 3p": 20, "the rest": 1}, "shares_of_the_lowest_empty_state_percent": {"C 2p": 78, "N 2p": 16, "the rest": 6}}, "structure": {"cell": {"a": 6.846, "b": 8.45, "c": 14.235, "alpha": 83.11, "beta": 81.22, "gamma": 77.93}, "sites": [["C", "2i", 0.0138, 0.2682, 0.0146], ["C", "2i", 0.0516, 0.0894, 0.1592], ["C", "2i", 0.1271, 0.1966, 0.0871], ["C", "2i", 0.1384, 0.9454, 0.8432], ["C", "2i", 0.1568, 0.6735, 0.242], ["C", "2i", 0.1737, 0.7689, 0.9879], ["C", "2i", 0.2245, 0.5138, 0.2199], ["C", "2i", 0.2491, 0.8768, 0.9169], ["C", "2i", 0.2872, 0.7841, 0.225], ["C", "2i", 0.3057, 0.6784, 0.5559], ["C", "2i", 0.3639, 0.1703, 0.4851], ["C", "2i", 0.3754, 0.7406, 0.6257], ["C", "2i", 0.4243, 0.4623, 0.1819], ["C", "2i", 0.4013, 0.694, 0.4615], ["C", "2i", 0.4367, 0.2304, 0.5589], ["C", "2i", 0.444, 0.4294, 0.8343], ["C", "2i", 0.4874, 0.7314, 0.1863], ["H", "2i", 0.0018, 0.7126, 0.2733], ["H", "2i", 0.0715, 0.3531, 0.9595], ["H", "2i", 0.1232, 0.4284, 0.2327], ["H", "2i", 0.1267, 0.0807, 0.5645], ["H", "2i", 0.1577, 0.0596, 0.4421], ["H", "2i", 0.2013, 0.0252, 0.7865], ["H", "2i", 0.2612, 0.7135, 0.0448], ["H", "2i", 0.2739, 0.2246, 0.0887], ["H", "2i", 0.3061, 0.7377, 0.6992], ["H", "2i", 0.288, 0.4715, 0.8631], ["H", "2i", 0.3629, 0.2152, 0.6314], ["H", "2i", 0.3455, 0.6477, 0.4052], ["H", "2i", 0.3954, 0.9065, 0.9178], ["H", "2i", 0.4168, 0.1398, 0.3377], ["H", "2i", 0.4114, 0.1829, 0.8273], ["H", "2i", 0.477, 0.337, 0.1663], ["P", "2i", 0.1958, 0.9925, 0.2539], ["O", "2i", 0.0548, 0.99, 0.3464], ["O", "2i", 0.3762, 0.0715, 0.2497], ["N", "2i", 0.2087, 0.0955, 0.4988], ["N", "2i", 0.4628, 0.1883, 0.3954], ["Cl", "2i", 0.1032, 0.5824, 0.5847]], "relaxed_in": "r²SCAN+rVV10", "starting_structure": "a measured one from the Crystallography Open Database"}, "ground_state": {"method": "r²SCAN+rVV10", "program": "our DFT code", "energy_above_hull_meV_per_atom": 205, "magnetic_order": "none"}, "notes_on_the_results": {"notes": ["What a shell has below the lowest energy that is counted, as in the 2s bands of N, O and F, is left out, so its count can be short. That limit may run through a band here, so the marks and centres of N 2p may depend on it."]}, "run_times": {"this_property": ["Our DFT code, r²SCAN+rVV10 single point with density of states (78 atoms, 36 k-points, 252-point k-mesh for the density of states): 6.4 min on 16 vCPUs (Intel Xeon)."]}}